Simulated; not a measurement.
{"formula": "Ca2CuAu3Sn4", "space_group": "P-4m2", "property": "Mössbauer parameters", "of": {"nucleus": "119Sn"}, "method": {"name": "r²SCAN", "program": "dft", "known_error": "In our tests its isomer shifts missed 27 measured ones by 0.12 mm/s on average, and its splittings were typically a quarter off, and too large for tin(II)."}, "notes": ["The parameters are for atoms at rest. Velocities are for the γ ray of 23.87 keV. The splitting has the sign of eQVzz, for the excited level's tabulated quadrupole moment Q of −132 mb (Stone, IAEA, INDC(NDS)-0833, 2021). A site's number counts its element's sites in the structure's order.", "The isomer shift is against CaSnO₃ or SnO₂, from the density at the nucleus by a straight line that is fitted to the measured shifts of 27 sites. How well it ranks similar crystals hasn't been tested.", "Spin–orbit coupling is left out, which can move the gradients at and beside Au and Sn. In our tests it moved some heavy elements' by next to nothing, and Bi's in Bi₂Se₃ by over half."], "structure": {"cell": {"a": 4.502, "c": 11.582}, "sites": [["Ca", "2g", 0, 0.5, 0.2307], ["Cu", "1a", 0, 0, 0], ["Au", "1b", 0.5, 0.5, 0], ["Au", "2g", 0, 0.5, 0.6462], ["Sn", "1c", 0.5, 0.5, 0.5], ["Sn", "1d", 0, 0, 0.5], ["Sn", "2g", 0, 0.5, 0.8739]], "relaxed_in": "r²SCAN", "starting_structure": "a calculated one from the Alexandria database"}, "values": {"sites": {"Sn1": {"isomer_shift_mm_per_s": 2.18, "quadrupole_splitting_mm_per_s": 0.69, "Vzz_1e21_V_per_m2": -8.38, "asymmetry": 0, "Vzz_axis": "along c"}, "Sn2": {"isomer_shift_mm_per_s": 2.17, "quadrupole_splitting_mm_per_s": 0.72, "Vzz_1e21_V_per_m2": -8.74, "asymmetry": 0, "Vzz_axis": "along c"}, "Sn3": {"isomer_shift_mm_per_s": 1.72, "quadrupole_splitting_mm_per_s": 0.13, "Vzz_1e21_V_per_m2": -1.53, "asymmetry": 0.32, "Vzz_axis": "at right angles to c"}}, "mean_isomer_shift_mm_per_s": 1.95}, "ground_state": {"method": "r²SCAN", "program": "dft", "energy_above_hull_meV_per_atom": 65, "magnetic_order": "none"}, "notes_on_the_results": {"notes": ["By Löwdin's projections, Sn1's valence shell holds 1.56 s and 2.86 p electrons, of which the p orbital along the axis of Vzz holds 1.12 electrons, and the two across it 0.87 each on average; Sn2's valence shell holds 1.56 s and 2.86 p electrons, of which the p orbital along the axis of Vzz holds 1.12 electrons, and the two across it 0.87 each on average; Sn3's valence shell holds 1.51 s and 3.33 p electrons, of which the p orbital along the axis of Vzz holds 1.15 electrons, and the two across it 1.09 each on average. These counts move charge from anions to cations, so they compare only between sites with like neighbours, and to about 0.03 electron. In our tests such counts followed large changes of a gradient, but not always those of about 10%. In a few test crystals an s electron was worth about +3.6 mm/s of shift, and a p electron −0.4."]}, "run_times": {"this_property": ["r²SCAN single point with electric field gradients (10 atoms, 1,620 k-points): 30 s on 16 vCPUs (AMD EPYC).", "r²SCAN single point with electric field gradients (10 atoms, 784 k-points): 65 s on 4 vCPUs (AMD EPYC).", "r²SCAN single point (10 atoms, 384 k-points): 52 s on 4 vCPUs (AMD EPYC).", "Together these used 16 vCPU-minutes."]}}